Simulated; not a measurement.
{"formula": "GaSe", "space_group": "P6_3mc", "property": "point defect", "of": {"defect": "P on Se's site", "site": ["Se", "2b", "1/3", "2/3", 0.6116]}, "method": {"name": "HSE06 supercell at one k-point, with the atoms held where r²SCAN+rVV10 left them after a search in PBEsol, and corrected for its size", "program": "VASP 6.6.1, with our DFT code for the band gap and the permittivities, and pydefect 0.10.1 for the correction"}, "notes": ["Only the nearest neighbours are listed, so longer bonds may be left out.", "The remaining notes are on the crystal's structure and ground state.", "The gap in r²SCAN+rVV10 is typically 20 to 30% too narrow, by our tests."], "caution": "Some of these results are doubtful; see the notes after them.", "structure": {"cell": {"a": 3.755, "c": 32.175}, "sites": [["Ga", "2a", 0, 0, 0], ["Ga", "2a", 0, 0, 0.0756], ["Ga", "2b", "1/3", "2/3", 0.2496], ["Ga", "2b", "1/3", "2/3", 0.3252], ["Se", "2a", 0, 0, 0.2137], ["Se", "2a", 0, 0, 0.3612], ["Se", "2b", "1/3", "2/3", 0.464], ["Se", "2b", "1/3", "2/3", 0.6116]], "relaxed_in": "r²SCAN+rVV10", "starting_structure": "a measured one from the Crystallography Open Database"}, "values": {"host_band_gap_eV": 1.86, "stable_charges": [0, -1], "transition_levels": [{"charges": "0/-1", "above_valence_band_eV": null, "below_conduction_band_eV": null}]}, "ground_state": {"method": "r²SCAN+rVV10", "program": "our DFT code", "energy_above_hull_meV_per_atom": 0, "magnetic_order": "none"}, "notes_on_the_results": {"notes": ["Charges from +1 to −1 were calculated, in a supercell of 144 atoms whose images lie 11.3 Å apart. There, at one mean-value k-point, away from Γ, VASP relaxed ten defect structures with PBEsol, and then, with r²SCAN+rVV10, the best at each charge that the defect held. A relaxation stops, often at its first step in the second functional, once it is predicted to gain under 4 meV more in the first or 8 meV in the second, and that gain is counted. One that runs out of steps may have up to 50 meV left. The size correction (after Kumagai and Oba) uses a static permittivity taken as 6.0 to 10.3 by axis. In our DFT code's perturbation theory with r²SCAN a polar vibration is too near zero in frequency to fix the permittivity, and that vibration is taken as real and very soft. Of three sites it is on the one that is lowest at a charge of −1, by 0.02 and 0.02 eV in PBEsol. Its other charges were started only there, and on another site its levels may differ. Of the four sites that Se has, only three were calculated.", "VASP then ran HSE06 on three of the defect's structures and on the perfect cell, with the atoms held. Those are the states that were stable in r²SCAN or might become so, and the hybrid hasn't tested any other charge. The valence-band top is the perfect cell's highest level, moved by r²SCAN's step from its k-point to the true top, and the gap of 1.9 eV is HSE06's by our DFT code.", "A carrier is widely spread in the hybrid. In so small a cell its exchange with itself and the size correction then make its level too deep, so that isn't settled. In our tests such acceptors came out 0.15 to 0.35 eV deeper than measured.", "A charge of +1 isn't counted, since its last carriers are probably the band's own, which only so small a cell holds near the defect.", "As the Fermi level rises through the gap, the defect's charge seems to go from +1 to 0, then −1. (+1/0) isn't settled, and came out 0.04 eV above the valence-band top and 1.82 eV below the conduction-band bottom. (0/−1) isn't settled, and came out 0.23 eV above the valence-band top and 1.63 eV below the conduction-band bottom.", "Counting from the valence-band top, the study from r²SCAN+rVV10's energies, in the same gap, has (0/−1) at 0.09 eV.", "At a charge of −1, it has 3 Ga at 2.32 Å, where Se had 3 Ga at 2.46 Å. At a charge of 0, with one unpaired electron, it has 3 Ga at 2.31 Å, where Se had 3 Ga at 2.46 Å. At a charge of +1, it has 3 Ga at 2.31 Å, where Se had 3 Ga at 2.46 Å.", "At a charge of +1 a carrier has a wide orbital, which in so small a cell gains up to 0.04 eV too much by exchange with itself, so it may be bound that much less."], "on_the_method": {"known_error": "Only two deep acceptors' levels were checked, which were 0.06 and 0.13 eV deeper than measured."}}, "run_times": {"this_property": ["Our DFT code, r²SCAN single point, 2 runs (16 atoms): 11 s (36 k-points) and 18 s (200 k-points) on 4 vCPUs (AMD EPYC).", "Our DFT code, r²SCAN single point with band energies, 2 runs (16 atoms, 36 k-points): 21 s (bands at 42 k-points) and 29 s (bands at 3 k-points) on 4 vCPUs.", "Our DFT code, HSE06 single point with band energies (16 atoms, 49 k-points, bands at 3 k-points): 3.7 min on 16 vCPUs (Intel Xeon).", "Our DFT code, r²SCAN single point with band energies (16 atoms, 64 k-points, bands at 4 k-points): 18 s on 4 vCPUs (Intel Xeon 6975P-C).", "Our DFT code, r²SCAN DFPT Γ-point phonons, permittivity and Born charges with their ground state (16 atoms, 64 k-points, 288-point k-mesh for the density and further k-points of its own for the field's response): 3.0 min on 16 vCPUs (AMD EPYC).", "pydefect, finite-size charge corrections, 12 runs: 3 to 5 s each on 4 vCPUs, summing to 47 s.", "Its runs, timed or not, include those on the perfect crystal, and the semilocal search for the defect's structures."]}}